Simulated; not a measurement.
{"formula": "CaFe2O4", "space_group": "Cmcm", "property": "relaxed structure and formation energy", "method": {"name": "r²SCAN+U (U = 2.5 eV on Fe)", "program": "dft", "known_error": "On oxides and halides with a U in our tests, it missed measured formation enthalpies by 0.03 eV per atom and volumes by 1% on average. Its competing phases and elements may have used any of our builds. Put on one zero, their energies agreed within 0.13 meV per atom in nine of ten, but about one magnetic run in fifty ended in another state."}, "notes": ["A learned potential took the relaxation's first steps, and DFT finished it. No distortion of lower symmetry was looked for, except any that an order of spins or orbitals brings, so the crystal may be unstable against one.", "The hull is built from a list of measured and predicted phases of these elements, in the same method. Most of those were relaxed by a learned potential and then loosely by DFT, which in a few left the potential's cell as it was.", "The energies of the metals with a U, and of O₂, F₂ and Cl₂, each have a shift that is fitted to measured formation enthalpies.", "A label such as O1 counts that element's sites, in the structure's order.", "The formation energy is relative to fcc Ca, Fe's fitted energy and O₂'s fitted energy.", "The relaxed crystal is itself among the listed phases, one from the Materials Project.", "Its gap is called direct or indirect in the zone of the magnetic cell, which is twice as large as the crystal's primitive cell and folds its bands.", "In our tests on oxides, the gap in r²SCAN with a U missed measured ones by 0.5 eV on average, and was about as often too wide as too narrow.", "r²SCAN+U can choose the wrong magnetic order, or give one to a crystal that really has none."], "caution": "Some of these results are doubtful; see the notes after them.", "values": {"formation_energy_eV_per_atom": -2.171, "energy_above_hull_meV_per_atom": 21, "band_gap_eV": 2.09, "gap_is_direct": false, "least_direct_gap_eV": 2.34, "density_g_per_cm3": 4.78, "volume_Å3_per_atom": 10.71, "magnetic_order": "antiferromagnetic", "kind_of_order_is_decided_in_this_method": true, "net_moment_μB_per_formula_unit": 0.0, "dimensions_of_bonding": 3, "is_polar": false, "nearest_neighbours_Å": {"Fe–O": 1.92, "Ca–O": 2.28}, "neighbours": {"Ca": "8 O (2 at 2.28, 4 at 2.40 and 2 at 2.73 Å) [1 more O at 3.23 Å]", "Fe": "6 O (1 at 1.92, 3 at 2.04 and 2 at 2.14 Å) [FeO₆ octahedron, uneven bonds, angles 81 to 96°]", "O1": "4 Fe at 2.14 Å and 2 Ca at 2.73 Å", "O2": "2 Fe at 1.92 Å (136° apart) and 2 Ca at 2.28 Å", "O3": "3 Fe at 2.04 Å and 2 Ca at 2.40 Å"}, "shortest_distances_of_other_pairs_Å": {"Fe–Fe": 3.03, "Ca–Ca": 3.03, "Ca–Fe": 3.07}, "lowest_mixture_of_other_formulas": [{"formula": "Ca2Fe2O5", "space_group": "Pnma", "share_of_atoms": 0.643, "formation_energy_eV_per_atom": -2.452, "structure_is_from": "the Materials Project"}, {"formula": "Fe2O3", "space_group": "R-3c", "share_of_atoms": 0.357, "formation_energy_eV_per_atom": -1.703, "structure_is_from": "the Materials Project"}], "energy_above_that_mixture_meV_per_atom": 13}, "measured": ["Measured on CaFe2O4 (Pnma): band gap 1.9 eV (p-type).", "Measured on CaFe2O4 (orthorhombic, Pnma): band gap 1.9 eV.", "Measured on CaFe2O4 (Pnma): density 4.68 g/cm³.", "Measured on CaFe2O4 (Pnma): formation enthalpy -1480 kJ/mol (298 K, thermochemical tables).", "Measured on CaFe2O4 (Pnma): formation enthalpy -363.37 kcal/mol (298 K)."], "structure": {"cell": {"a": 3.035, "b": 9.882, "c": 10.001}, "sites": [["Ca", "4c", 0, 0.1116, 0.25], ["Fe", "8f", 0, 0.3653, 0.0719], ["O", "4a", 0, 0, 0], ["O", "4c", 0, 0.439, 0.25], ["O", "8f", 0, 0.2678, 0.6075]], "relaxed_in": "r²SCAN+U (U = 2.5 eV on Fe)", "before_relaxation": {"source": "a calculated one from the Materials Project", "space_group": "Cmcm", "cell": {"a": 3.065, "b": 10.019, "c": 10.137}, "sites": [["Ca", "4c", 0, 0.1098, 0.25], ["Fe", "8f", 0, 0.3646, 0.0707], ["O", "4a", 0, 0, 0], ["O", "4c", 0, 0.4398, 0.25], ["O", "8f", 0, 0.2687, 0.6078]]}}, "notes_on_the_results": {"notes": ["Through its 8 O, Ca shares faces with 2 Ca, edges with 10 Fe, and corners with 2 Ca and 4 Fe. Through its 6 O, Fe shares edges with 5 Ca and 5 Fe, and corners with 2 Ca and 3 Fe (Fe–O–Fe 136 to 180°).", "The crystal lies 21 meV per atom above another structure of this formula, one from the Materials Project in space group Pnma. That structure has a formation energy of −2.192 eV per atom and 10.7 Å³ per atom, and is listed with 28 atoms in its primitive cell. On its own mesh of k-points, that structure's gap is 2.0 eV in r²SCAN+U (a full calculation may find another magnetic order, and a gap that differs by about 1 eV). The Materials Project or the COD lists a sample in that space group.", "In its magnetic order, a distortion shifts atoms by up to 0.02 Å, which is averaged out in the structure that is given.", "Occupations of the d shells' natural orbitals, out of 1 for each spin, with U = 2.5 eV on Fe: Fe, majority 1.00 × 3, 0.99 × 2 and minority 0.29, 0.25, 0.11, 0.10, 0.08."]}, "run_times": {"relaxation_and_ground_state": ["The learned potential PET-OMat, first guess at the structure, which DFT may not use (14 atoms): 16 s on 4 vCPUs (Intel Xeon).", "r²SCAN+U single point, 8 runs (14 atoms): from 11 s (80 k-points, spin-polarised) to 33 s (180 k-points, spin-polarised, light settings) on 4 vCPUs, summing to 3.0 min.", "r²SCAN+U single point, 11 runs (spin-polarised): from 8 s (14 atoms, 180 k-points, light settings) to 22 s (28 atoms, 90 k-points, light settings) on 16 vCPUs (AMD EPYC), summing to 3.0 min.", "r²SCAN+U relaxation, 2 runs (spin-polarised, 6 steps): 15 s (14 atoms, 180 k-points) and 18 s (28 atoms, 40 k-points) on 16 vCPUs.", "r²SCAN+U single point with band energies, 3 runs (28 atoms, 126 k-points, spin-polarised): from 23 s (bands at 48 k-points) to 49 s (bands at 86 k-points) on 16 vCPUs (AMD EPYC), summing to 96 s.", "Together these used 96 vCPU-minutes."]}}